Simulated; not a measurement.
{"formula": "Ag3VO4", "space_group": "C2/c", "property": "relaxed structure and ground state", "method": {"name": "LDA", "program": "dft", "in_general": "The crystal is relaxed with density functional theory in a plane-wave PAW code, using LDA, the local density approximation, with spin. DFT starts from a learned potential's guess (PET-MAD or PET-OMat) where that lies near the starting structure, and from the starting structure too where the guess goes far. A few collinear magnetic orders are tried wherever a moment survives, and the relaxation keeps the starting symmetry unless such an order lowers it. All this is at 0 K, for perfectly ordered crystals, without zero-point energy, spin–orbit coupling, a Hubbard U or long-range dispersion forces.", "caveats": ["Its PAW files were made for PBE, and in tests two programs' LDA formation energies typically differed by 0.01 eV per atom, and by 0.02 in oxides."]}, "values": {"volume_Å3_per_atom": 13.28, "density_g_per_cm3": 6.85, "formation_energy_eV_per_atom": -1.262, "band_gap_eV": 0.78, "least_direct_gap_eV": 1.05, "magnetic_order": "none"}, "structure": {"cell": {"a": 9.64, "b": 4.914, "c": 9.906, "beta": 115.09}, "sites": [["Ag", "4a", 0, 0, 0], ["Ag", "8f", 0.239, 0.45, 0.094], ["V", "4e", 0, 0.5472, 0.25], ["O", "8f", 0.0965, 0.3383, 0.3986], ["O", "8f", 0.1242, 0.2522, 0.7072]], "relaxed_in": "LDA", "starting_structure": "a measured one from the Crystallography Open Database", "before_relaxation": {"space_group": "C2/c", "cell": {"a": 10.177, "b": 4.979, "c": 10.215, "beta": 115.69}, "sites": [["Ag", "4a", 0, 0, 0], ["Ag", "8f", 0.2398, 0.4592, 0.0977], ["V", "4e", 0, 0.5362, 0.25], ["O", "8f", 0.0936, 0.3343, 0.3973], ["O", "8f", 0.1185, 0.2639, 0.7107]]}}, "measured": ["Measured at 100 K: a = 10.177 Å, b = 4.979 Å, c = 10.215 Å and β = 115.69° (Cloet et al., Chemistry of Materials, 2012; COD 4001677). The relaxed volume is 8.9% smaller. In the measured cell, the relaxed fractional coordinates put every atom within 0.10 Å of its measured place."], "notes_on_the_results": {"notes": ["Relaxed Ag₃VO₄: space group C2/c, 16 atoms in the primitive cell, 13.28 Å³ per atom, 6.85 g/cm³", "Neighbours: Ag1 has 4 O (2 at 2.26 and 2 at 2.33 Å) and 4 Ag at 3.04 Å [AgO₄ square, angles 81 to 99°]. Ag2 has 4 O (2 at 2.10 to 2.11 and 2 at 2.38 to 2.46 Å, the nearest two 178° apart) and 3 Ag (1 at 2.78 and 2 at 3.04 Å) [AgO₄, with angles of 79 to 178°]. V has 4 O (2 at 1.71 and 2 at 1.74 Å) [VO₄ tetrahedron]. O1 has 1 V at 1.71 Å and 3 Ag (1 at 2.11, 1 at 2.33 and 1 at 2.46 Å). O2 has 1 V at 1.74 Å and 3 Ag (1 at 2.10, 1 at 2.26 and 1 at 2.38 Å). The shortest Ag–V distance is 3.06 Å.", "Formation energy: −1.262 eV per atom, from fcc Ag (space group Fm-3m), bcc V (space group Im-3m) and O₂ molecules.", "Magnetism: no moments. No lower state came from starting with parallel or opposed spins.", "Band gap (LDA): 0.78 eV, indirect, from a point near k = (0, 0.58, 0) to a point near k = (0, 0.19, 0). The least direct gap is 1.05 eV, at a point near k = (0, 0.39, 0). Here k is in the reciprocal axes of the conventional cell."]}, "run_times": {"this_calculation": ["LDA single point, 6 runs (16 atoms): from 13 s (64 k-points, light settings) to 55 s (64 k-points, spin-polarised, light settings) on 4 vCPUs (Intel Xeon), summing to 2.9 min.", "LDA relaxation (16 atoms, 50 k-points, 10 steps): 25 s on 4 vCPUs (Intel Xeon).", "LDA relaxation (16 atoms, 108 k-points, 2 steps): 4 s on 16 vCPUs (AMD EPYC).", "LDA single point with band energies (16 atoms, 120 k-points, bands at 171 k-points): 14 s on 16 vCPUs (Intel Xeon).", "LDA single point with band energies, 2 runs (16 atoms, 120 k-points): 17 s (bands at 17 k-points) and 23 s (bands at 40 k-points) on 4 vCPUs (Intel Xeon).", "Together these used 21 vCPU-minutes."]}}